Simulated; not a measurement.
{"formula": "KTiI3", "space_group": "P1", "property": "effective masses", "method": {"name": "r²SCAN+U+rVV10 without spin–orbit coupling or phonons, as the bare bands' conductivity masses, averaged over each edge's carriers at 300 K", "program": "The DFT code and BoltzTraP2 26.3.1"}, "notes": ["A carrier's mass is the harmonic mean over directions.", "The distance to the next band is the least at one k-point, among the states within 0.1 eV of the edge.", "A density-of-states mass is that of one band with both spins which would hold as many carriers.", "The moments are held in their order, which a real crystal may have lost at 300 K. Another order, even of nearly the same energy, can halve or double a heavy mass.", "Values are capped at 50 mₑ. A heavier mass is only rough, and the interpolation's noise can make it far too light.", "These masses can depend strongly on the U, and with the same U two codes differed by a quarter in one of our tests. Real carriers in such a crystal may hop as small polarons, which are left out.", "Coordinates of k are in the reciprocal axes of the conventional cell.", "The remaining notes are on the crystal's structure and ground state.", "In our tests on five chlorides and bromides, the gap in r²SCAN with a U was up to 1.5 eV too narrow.", "r²SCAN+U+rVV10 can choose the wrong magnetic order, or give one to a crystal that really has none.", "With a U, an order of the d orbitals can distort a crystal far more than it really does."], "caution": "Some of these results are doubtful; see the notes after them.", "values": {"electron_mass_mₑ": "over 50", "electron_masses_by_direction_mₑ": {"along a": 18, "at 2° from [01−1]": "over 50", "at 2° from [011]": "over 50"}, "electron_density_of_states_mass_mₑ": 9.9, "effective_density_of_conduction_states_at_300_K_per_cm3": 7.8e+20, "conduction_bottom_at": "zone-boundary point k = (0.5, 0.5, 0.5)", "distance_to_the_next_conduction_band_of_its_spin_eV": 0.26, "distance_to_the_conduction_bottom_of_the_other_spin_eV": 0.0, "hole_mass_mₑ": "over 50", "hole_masses_by_direction_mₑ": {"along a": 21, "at 8° from [01−1]": "over 50", "at 8° from [011]": "over 50"}, "hole_density_of_states_mass_mₑ": 9.7, "effective_density_of_valence_states_at_300_K_per_cm3": 7.6e+20, "valence_top_at": "Γ", "distance_to_the_next_valence_band_of_its_spin_eV": 0.0, "distance_to_the_valence_top_of_the_other_spin_eV": 0.06}, "structure": {"cell": {"a": 7.064, "b": 13.672, "c": 13.722, "alpha": 60.25, "beta": 89.96, "gamma": 89.97}, "sites": [["K", "1a", 0, 0, 0], ["K", "1a", 0.0004, 0.3037, 0.3242], ["K", "1a", 0.0003, 0.6772, 0.6267], ["K", "1a", 0.4989, 0.9858, 0.6346], ["K", "1a", 0.5, 0.684, 0.3081], ["K", "1a", 0.501, 0.3086, 0.0072], ["Ti", "1a", 0.0822, 0.3268, 0.6508], ["Ti", "1a", 0.0937, 0.6591, 0.9834], ["Ti", "1a", 0.3128, 0.9935, 0.3166], ["Ti", "1a", 0.5852, 0.6593, 0.9826], ["Ti", "1a", 0.5922, 0.3272, 0.65], ["Ti", "1a", 0.8126, 0.9933, 0.3172], ["I", "1a", 0.0637, 0.1633, 0.1446], ["I", "1a", 0.0636, 0.8186, 0.3225], ["I", "1a", 0.0636, 0.9979, 0.4863], ["I", "1a", 0.3361, 0.5189, 0.5811], ["I", "1a", 0.3367, 0.2007, 0.8408], ["I", "1a", 0.3367, 0.2596, 0.5257], ["I", "1a", 0.3373, 0.5926, 0.8526], ["I", "1a", 0.3393, 0.8562, 0.9171], ["I", "1a", 0.3401, 0.5278, 0.1788], ["I", "1a", 0.5635, 0.8234, 0.489], ["I", "1a", 0.5636, 0.1682, 0.3112], ["I", "1a", 0.5641, 0.9889, 0.1473], ["I", "1a", 0.8362, 0.1294, 0.7183], ["I", "1a", 0.8359, 0.394, 0.7809], ["I", "1a", 0.8374, 0.4592, 0.4545], ["I", "1a", 0.8374, 0.4675, 0.0509], ["I", "1a", 0.8376, 0.7855, 0.7925], ["I", "1a", 0.8393, 0.7261, 0.1085]], "relaxed_in": "r²SCAN+U+rVV10 (U = 1.4 eV on Ti)", "starting_structure": "a calculated one from the Materials Project"}, "ground_state": {"method": "r²SCAN+U+rVV10", "program": "dft", "energy_above_hull_meV_per_atom": 26, "magnetic_order": "ferrimagnetic"}, "notes_on_the_results": {"notes": ["Electrons, whose edge lies at the zone-boundary point k = (0.5, 0.5, 0.5): 18.0 mₑ along a, 980 at 2° from [01−1] and 1000 at 2° from [011], with a harmonic mean of 52. Their density-of-states mass, that of one band with both spins which would hold as many carriers as all their valleys do, is 9.86 mₑ. At the edge's own wavevector, the next band of its spin lies 0.33 eV higher. Among the states within 0.1 eV of the edge, that vertical distance falls to about 0.26 eV. The other spin's edge lies at about the same level.", "Holes, whose edge lies at Γ: 20.9 mₑ along a, 100 at 8° from [01−1] and 430 at 8° from [011], with a harmonic mean of 50. Their density-of-states mass, that of one band with both spins which would hold as many carriers as all their valleys do, is 9.74 mₑ. At the edge's own wavevector, the next band of its spin lies 0.04 eV lower. Among the states within 0.1 eV of the edge, that vertical distance falls to zero. The other spin's edge lies about 0.06 eV lower.", "HSE06 puts the conduction bottom at zone-boundary point k = (0.5, 0, 0), so the electrons' masses may differ from these.", "HSE06 puts the valence top at zone-boundary point k = (0.5, 0, 0), so the holes' masses may differ from these.", "The interpolation failed our checks on a uniform k-mesh of 54 points, so these masses are from one of 144, with any finer points near the band edges.", "The remaining notes are on the crystal's structure and ground state.", "The crystal's structure is within 0.1 Å of space group P2_1.", "The crystal's relaxation began in space group P6_3 with 30 atoms in the primitive cell, and didn't keep that symmetry."], "on_the_method": {"known_error": "We have no test on magnets or on bands as narrow as its electrons' and holes', whose masses depend strongly on the functional and the U, and whose real carriers often hop as small polarons."}}, "run_times": {"this_property": ["r²SCAN+U+rVV10 single point with band energies, 11 runs (30 atoms, 48 k-points, spin-polarised): from 4.1 min (bands at 28 k-points) to 22 min (bands at 273 k-points) on 16 vCPUs, summing to 2.2 h.", "BoltzTraP2, band interpolation and Boltzmann transport, 2 runs (30 atoms, 16 bands): 3 s (217 irreducible k-points) and 13 s (1,156 irreducible k-points) on 4 vCPUs (AMD EPYC).", "Together these used 35 vCPU-hours."]}}